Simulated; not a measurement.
{"formula": "NaLiCa2F6", "space_group": "R3", "property": "relaxed structure and formation energy", "method": {"name": "r²SCAN", "program": "dft", "known_error": "On oxides and halides in our tests, it missed measured formation enthalpies by 0.07 eV per atom and volumes by 1% on average. Its competing phases and elements may have used any of our builds. Put on one zero, their energies agreed within 0.13 meV per atom in nine of ten, but about one magnetic run in fifty ended in another state."}, "notes": ["A learned potential took the relaxation's first steps, and DFT finished it. No distortion of lower symmetry was looked for, except any that an order of spins or orbitals brings, so the crystal may be unstable against one.", "The hull is built from a list of measured and predicted phases of these elements, in the same method. Most of those were relaxed by a learned potential and then loosely by DFT, which in a few left the potential's cell as it was.", "A label such as Ca1 counts that element's sites, in the structure's order.", "The formation energy is relative to bcc Na, bcc Li, fcc Ca and F₂ molecules.", "Our list of phases has no other structure of this formula, so none was compared.", "The gap of a halide in r²SCAN is typically 25 to 35% too narrow, by our tests."], "structure": {"cell": {"a": 5.587, "c": 14.753}, "sites": [["Na", "3a", 0, 0, 0], ["Li", "3a", 0, 0, 0.4963], ["Ca", "3a", 0, 0, 0.2862], ["Ca", "3a", 0, 0, 0.7891], ["F", "9b", -0.0069, 0.7107, 0.3962], ["F", "9b", 0.0403, 0.3428, 0.5581]], "relaxed_in": "r²SCAN", "before_relaxation": {"source": "a calculated one from the Alexandria database", "space_group": "R3", "cell": {"a": 5.669, "c": 15.122}, "sites": [["Na", "3a", 0, 0, 0], ["Li", "3a", 0, 0, 0.4967], ["Ca", "3a", 0, 0, 0.2864], ["Ca", "3a", 0, 0, 0.7897], ["F", "9b", 0.001, 0.7122, 0.3933], ["F", "9b", 0.0343, 0.3435, 0.5554]]}}, "values": {"formation_energy_eV_per_atom": -3.689, "energy_above_hull_meV_per_atom": 82, "cohesive_energy_eV_per_atom": 4.9, "band_gap_eV": 7.82, "gap_is_direct": true, "least_direct_gap_eV": 7.82, "density_g_per_cm3": 2.8, "volume_Å3_per_atom": 13.29, "magnetic_order": "none", "dimensions_of_bonding": 3, "is_polar": true, "nearest_neighbours_Å": {"Li–F": 2.03, "Na–F": 2.19, "Ca–F": 2.22}, "neighbours": {"Na": "6 F (3 at 2.19 and 3 at 2.36 Å) [NaF₆ octahedron, angles 79 to 103°]", "Li": "6 F (3 at 2.03 and 3 at 2.17 Å) [LiF₆ octahedron, angles 79 to 101°]", "Ca1": "6 F (3 at 2.25 and 3 at 2.28 Å) [CaF₆ octahedron, angles 75 to 105°]", "Ca2": "6 F (3 at 2.22 and 3 at 2.30 Å) [CaF₆ octahedron, angles 79 to 105°]", "F1": "1 Li at 2.17 Å, 1 Na at 2.19 Å and 2 Ca at 2.22 and 2.28 Å", "F2": "1 Li at 2.03 Å, 2 Ca at 2.25 and 2.30 Å and 1 Na at 2.36 Å"}, "shortest_distances_of_other_pairs_Å": {"Li–Ca": 3.1, "Na–Ca": 3.11}, "lowest_mixture_of_other_formulas": [{"formula": "CaF2", "space_group": "Fm-3m", "share_of_atoms": 0.6, "formation_energy_eV_per_atom": -4.245, "structure_is_from": "the Materials Project"}, {"formula": "LiF", "space_group": "Fm-3m", "share_of_atoms": 0.2, "formation_energy_eV_per_atom": -3.171, "structure_is_from": "the Materials Project"}, {"formula": "NaF", "space_group": "Fm-3m", "share_of_atoms": 0.2, "formation_energy_eV_per_atom": -2.951, "structure_is_from": "the Materials Project"}], "energy_above_that_mixture_meV_per_atom": 82}, "notes_on_the_results": {"notes": ["Through its 6 F, Na shares a face with 1 Ca, edges with 3 Ca, and corners with 6 Li and 3 Ca. Through its 6 F, Li shares a face with 1 Ca, edges with 3 Ca, and corners with 6 Na and 3 Ca. Through its 6 F, Ca1 shares a face with 1 Li, edges with 3 Na, and corners with 3 Li and 6 Ca (Ca–F–Ca 125 to 131°). Through its 6 F, Ca2 shares a face with 1 Na, edges with 3 Li, and corners with 3 Na and 6 Ca (Ca–F–Ca 125 to 131°).", "No moments survive from a start with parallel spins.", "The band gap is direct, at Γ."]}, "run_times": {"relaxation_and_ground_state": ["The learned potential PET-MAD, first guess at the structure, which DFT may not use (10 atoms): 11 s on 4 vCPUs (AMD EPYC).", "r²SCAN single point, 2 runs (10 atoms): 15 s (4×4×4 k-mesh, spin-polarised) and 20 s (7×7×7 k-mesh) on 4 vCPUs (Intel Xeon).", "r²SCAN relaxation (10 atoms, 4×4×4 k-mesh, 4 steps): 9 s on 4 vCPUs (Intel Xeon).", "r²SCAN single point with band energies, 2 runs (10 atoms, 4×4×4 k-mesh): 8 s (bands at 3 k-points) and 22 s (bands at 88 k-points) on 4 vCPUs (Intel Xeon).", "Together these used 5.7 vCPU-minutes."]}}